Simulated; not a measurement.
{"fragment": "I", "formula": "I", "covered_by": "I*, 5 in the cell, or 4.9 a nm²", "face": "Ru(0001)", "about": "Part of a network of reactions for the thermal atomic layer deposition of Ru on itself. The slab was cut from the crystal at rev-vdW-DF2's lattice (a = 2.711, c = 4.276 Å), and is 6.4 Å thick, with its lowest 50% of atoms held. In rev-vdW-DF2's tests of this slab with Cl, CO and an adatom, a finer k-mesh than the energies' moved an energy of adsorption by up to 0.01 eV (0.5%), a wider cell (where the site was the same) by 0.01 eV (0.6%), and more held layers by 0.07 eV (3.3%), where the percentages are of those energies' mean size.", "method": "Plane-wave PAW DFT in our DFT code. rev-vdW-DF2 made the structures and vibrations, from starts that learned potentials proposed, and r²SCAN+rVV10, optB88-vdW and RPBE are single points on those structures. optB88-vdW is close kin to rev-vdW-DF2, so their agreement shows little. RPBE has no dispersion, so it binds large fragments too weakly, to the slab and to each other. A star marks what is adsorbed. Energies are electronic, with no zero-point energy unless they say so. PET-MAD ran with D3 dispersion. The slab is Ru64, with its lowest 32 atoms held, in a cell of 1.02 nm² by 22.5 Å, with a dipole correction. Its k-mesh is 2×2 shifted for structures and 3×3 shifted for energies, which are extrapolated from a Gaussian smearing of 0.2 eV. Each energy had a search for lower electronic states. rev-vdW-DF2's also tested for a magnet, and the other methods have spin only where it found one. In a bond or a structure the slab's atoms are marked (s) and the layer's (l), and z is from the slab's highest atom under the layer alone. Atoms count as bonded within 1.22 times the sum of their covalent radii plus 0.1 Å, and hollows of different stacking aren't told apart. Wavenumbers are with the slab held still, so by the reduced mass the stretch of a bond to one of its atoms is too low, by up to about half where that atom is much the lighter. The layer is held still too, so the stretch of a heavy atom's bond to one of its light atoms can be several times too low. The layer's copies are spectators, and whatever the equation names is added to them. Every structure has that same count, which stay whole on the slab but are arranged anew, and its energy is taken against the layer alone, as its own search arranged it, which needn't be the lowest way. What is added can squeeze the spectators into the rest of a small cell, which can cost more than on a wide face at this coverage. Only a metal atom that is added, bare or in a complex, may bond to spectators, and not if one of its ligands is their like. Any other bond to one counts as another species, and so as another step. Whether such a layer would form, or last at a process's temperature, isn't tested here.", "the_layer_alone_in_rev-vdW-DF2": {"copies_by_their_bonds": {"I to 3 Ru": 4, "I to 2 Ru": 1}}, "known_errors": ["Against 9 binding energies of H, O and small molecules on Ru, Rh and Ir, derived from measurements, the mean absolute error was 0.33 eV (29% of the mean size) in rev-vdW-DF2, 0.49 (43%) in r²SCAN+rVV10, 0.33 (29%) in optB88-vdW and 0.29 (25%) in RPBE. In rev-vdW-DF2, all of them were too strong. RPBE's error is mostly that of NH₃ and two alkanes, which it binds too weakly or not at all. In rev-vdW-DF2, 7 differences between them of over 0.2 eV (0.61 on average) were 25% off, and 100% had the right sign. So rev-vdW-DF2 missed our pass mark (0.2 eV and 25%, with differences under 50% off and 85% right in sign). Trends between faces are barely tested. No measured case had a halogen, a precursor or a large ligand, or was on Mo or a compound.", "That check is of clean faces. Among spectators only two values were checked, water's binding among O on Ru and CO's barrier to burning among O on Rh (with 0.44 of a layer, against the measured 0.5), and the mean absolute error was 0.18 eV (20% of the mean size) in rev-vdW-DF2, 0.33 (37%) in r²SCAN+rVV10, 0.18 (21%) in optB88-vdW and 0.27 (30%) in RPBE. These are too few for a pass.", "A lower arrangement may exist. A fragment that is no step's reactant has seldom had such a start.", "Of 161 random states and tops on covered faces, a search twice as long from another seed found one lower by over 0.1 eV for 29 (18%), by 1.12 eV at most, and only a higher one for 25. It found one for 1 of the 2 that had none.", "In 14 random cases with no spin in the narrower cells, VASP's r²SCAN+rVV10 gave the saddles' heights over their two ends within 0.008 eV of this program's on average (1.0% of their mean size), and 0.04 eV at worst."], "search": "The learned potential PET-MAD relaxed 72 starts, and then 32 changes to the lowest. Another learned potential relaxed the lowest again. DFT relaxed 5 of the proposed structures.", "reaction": "I(g) → I*", "its_energy_eV": {"covered": {"rev-vdW-DF2": -2.66, "r²SCAN+rVV10": -2.74, "optB88-vdW": -2.63, "RPBE": -1.75, "range": "0.99 eV, 40% of their mean size (0.11 eV without RPBE)", "signs": "agree"}, "clean": {"rev-vdW-DF2": -3.7, "r²SCAN+rVV10": -3.9, "optB88-vdW": -3.61, "RPBE": -2.98}}, "rise_from_the_clean_face_eV": {"rev-vdW-DF2": 1.04, "r²SCAN+rVV10": 1.16, "optB88-vdW": 0.98, "RPBE": 1.23, "range": "0.25 eV, 23% of their mean size (0.18 eV without RPBE)", "signs": "agree"}, "in_rev-vdW-DF2": {"bonded": "I to 3 Ru", "bonded_on_the_clean_face": "I to 3 Ru", "bonds_to_the_slab_Å": {"I1–Ru(s)": [2.67, 2.75, 2.99]}, "bader_charge_e": -0.18, "work_function_eV": {"the_layer_alone": 4.36, "with_it": 4.43}, "wavenumbers_cm-1": "60 76 128", "to_the_nearest_spectators_Å": ["I1–I(l) 3.90", "I1–I(l) 3.91", "I1–I(l) 3.94"], "structure_Å": "I1 0.00 0.00 2.29; Ru(s) -0.09 -1.94 0.01; Ru(s) -1.44 0.45 -0.02; Ru(s) 1.26 0.42 -0.03; I(l) -3.76 -1.02 2.31; I(l) -0.19 -3.91 2.31; I(l) 0.96 3.82 2.30"}, "run_times": ["a search for a fragment's layers with the learned potential PET-MAD (74 atoms): 681 s on 16 vCPUs (AMD EPYC).", "anneals by molecular dynamics, and relaxations with a learned potential, and not DFT, 2 runs (69 to 70 atoms): 105 to 118 s each on one shared H100.", "relaxations with a learned potential, and not DFT, 3 runs (69 to 70 atoms): 1 to 2 s each on one shared H100.", "rev-vdW-DF2 relaxation of a slab in our DFT code, 13 runs (69 to 70 atoms): 32 to 103 s each on 16 vCPUs (AMD EPYC, Intel Xeon).", "rev-vdW-DF2 single point on a slab in our DFT code, with a search for lower electronic states, 5 runs (69 to 70 atoms): 64 to 324 s each on 16 vCPUs (AMD EPYC, Intel Xeon).", "a search for a fragment's poses with the learned potential PET-MAD (65 atoms): 50 s on 16 vCPUs (AMD EPYC).", "a search for a fragment's poses among spectators with the learned potential PET-MAD (70 atoms): 128 s on 16 vCPUs (AMD EPYC).", "r²SCAN+rVV10 single point on a slab in our DFT code, with a search for lower electronic states, 2 runs (69 to 70 atoms): 120 to 174 s each on 16 vCPUs (AMD EPYC, Intel Xeon).", "optB88-vdW single point on a slab in our DFT code, with a search for lower electronic states, 2 runs (69 to 70 atoms): 42 to 104 s each on 16 vCPUs (AMD EPYC, Intel Xeon).", "RPBE single point on a slab in our DFT code, with a search for lower electronic states, 2 runs (69 to 70 atoms): 47 to 77 s each on 16 vCPUs (AMD EPYC, Intel Xeon).", "rev-vdW-DF2 force constants of an adsorbate by finite differences in our DFT code (70 atoms): 112 s on 16 vCPUs (Intel Xeon)."]}